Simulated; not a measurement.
{"formula": "Nb3AuSn", "space_group": "P2_1/m", "property": "orbital make-up of the electronic states", "method": {"name": "r²SCAN, with Löwdin's projections of the states", "program": "our DFT code", "known_error": "In our tests on 61 crystals, our DFT code and VASP agreed within 0.05 eV on a centre and 1 point on a share nine times in ten, but another choice of orbitals often changes a share by 10 to 60% of itself, and typically moves a centre by 0.1 eV, or by 0.3 for an early metal's d and 0.7 for a metal's p."}, "notes": ["Our DFT code projects the states on free atoms' orbitals, made orthogonal by Löwdin's method, and our own script averages over energy, so counts and shares are approximate.", "A shell's centre is the mean energy of the middle 80% of its filled states, over all its element's atoms, and its marks are the means around their 10% and 90% points. Its count includes its share of the bonds, so a formally empty shell has one too.", "Energies are from the Fermi level, and states are counted down to −12 eV, or −17 for Nb 4d, Sn 5s and Sn 5p. A shell may have gaps between its marks, so its centre is a mean and needn't be a level. Weight in a distant band can pull a mark far out, and the centre too.", "Densities of states are of both spins, and are converged to about 5%, except beside narrow peaks and in dips. Those at the Fermi level are averaged over about 0.1 eV, so beside a steep edge they take in its tail.", "The rest of the states lies in shells that aren't named, such as most elements' outer s, or in no orbital, as between the atoms. Most metals' empty p shells aren't projected on, so their neighbours' counts and shares take in part of that weight.", "These states are calculated without spin–orbit coupling, which would split Au 5d and Sn 5p."], "values": {"filled_shells": {"Nb 4d": {"electrons_per_atom": 4.3, "centre_eV": -1.94, "lower_mark_eV": -5.1, "upper_mark_eV": -0.5}, "Au 5d": {"electrons_per_atom": 9.5, "centre_eV": -5.11, "lower_mark_eV": -6.1, "upper_mark_eV": -3.2}, "Sn 5s": {"electrons_per_atom": 1.3, "centre_eV": -8.15, "lower_mark_eV": -10.2, "upper_mark_eV": -3.4}, "Sn 5p": {"electrons_per_atom": 2.7, "centre_eV": -3.44, "lower_mark_eV": -6.5, "upper_mark_eV": -1.0}}, "states_at_the_fermi_level_per_eV_per_atom": 0.54, "mean_states_per_eV_per_atom_in_ranges_from_the_fermi_level": {"−1.5 to 0 eV": 0.95, "−0.3 to 0 eV": 0.64, "0 to 0.3 eV": 0.52, "0 to 1.5 eV": 0.59}, "shares_at_the_fermi_level_percent": {"Nb 4d": 80, "Au 5d": 5, "Sn 5p": 5, "Sn 5s": 1, "the rest": 9}, "states_at_the_fermi_level_per_eV_per_atom_of_its_element": {"Nb 4d": 0.71, "Au 5d": 0.15, "Sn 5s": 0.027, "Sn 5p": 0.12}}, "structure": {"cell": {"a": 6.999, "b": 3.64, "c": 7.272, "beta": 92.92}, "sites": [["Nb", "2e", 0.03, 0.25, 0.1526], ["Nb", "2e", 0.2542, 0.25, 0.745], ["Nb", "2e", 0.4591, 0.25, 0.3492], ["Au", "2e", 0.8533, 0.25, 0.5469], ["Sn", "2e", 0.667, 0.25, 0.9412]], "relaxed_in": "r²SCAN", "starting_structure": "a calculated one from the Alexandria database"}, "ground_state": {"method": "r²SCAN", "program": "our DFT code", "energy_above_hull_meV_per_atom": 95, "magnetic_order": "none"}, "notes_on_the_results": {"notes": ["Within 1.5 eV of the Fermi level the density of states, per eV and atom and averaged over about 0.1 eV, is highest (1.19) at −1.00 eV. It stays above half of that from −2.53 to −0.12 eV, which reaches beyond those 1.5 eV. Within 1.5 eV of the Fermi level it is lowest (0.43) at +0.40 eV."]}, "run_times": {"this_property": ["Our DFT code, r²SCAN single point with density of states (10 atoms, 250 k-points, 1,620-point k-mesh for the density of states): 47 s on 16 vCPUs (Intel Xeon)."]}}